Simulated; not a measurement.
{"formula": "SmNiGa", "space_group": "Pnma", "property": "electric field gradients and quadrupole couplings", "method": {"name": "r²SCAN", "program": "our DFT code", "known_error": "In our tests on 74 crystals, 83 quadrupole couplings of various elements lay typically 10% from the measured ones, and within 25% four times in five, though small ones can be far off."}, "notes": ["The gradients are for atoms at rest. Vzz is the tensor's principal value of largest size. A coupling is the size of eQVzz/h, for the isotope's tabulated quadrupole moment Q (Stone, IAEA, INDC(NDS)-0833, 2021).", "The gradient at Ni is less sure than the known error says. In our repeats of gradients over 0.3 × 10²¹ V/m² that passed our other checks, our DFT code's and VASP's sizes differed by over a quarter at 17 of 48 sites of Ni and 12 of 44 of Ir, against 4% of all others.", "In our tests on five metals of lanthanides with 4f in the core, each relaxed in both codes, our DFT code's and VASP's gradients at atoms other than the lanthanide and Pt differed by up to a quarter, and small ones and their asymmetries by more.", "Any hyperfine field from the 4f moments of Sm is left out.", "The remaining notes are on the crystal's structure and ground state.", "Sm is calculated as trivalent, with its 4f electrons held in the core, so their moment and levels are left out. Its PAW file is pslibrary's, regenerated with an added f projector that was set by agreement with VASP."], "caution": "Some of these results are doubtful; see the notes after them.", "values": {"sites": {"Sm": {"Vzz_1e21_V_per_m2": null}, "Ni": {"Vzz_1e21_V_per_m2": 4.48, "asymmetry": 0.33, "isotope": "61Ni", "quadrupole_coupling_size_MHz": 17.6, "highest_NQR_line_MHz": 8.94}, "Ga": {"Vzz_1e21_V_per_m2": 3.72, "asymmetry": 0.11, "Vzz_axis": "towards a neighbouring Ni", "isotope": "69Ga", "quadrupole_coupling_size_MHz": 15.4, "highest_NQR_line_MHz": 7.7}}}, "structure": {"cell": {"a": 7.033, "b": 4.399, "c": 7.157}, "sites": [["Sm", "4c", 0.026, 0.25, 0.1943], ["Ni", "4c", 0.3062, 0.25, 0.9125], ["Ga", "4c", 0.1768, 0.25, 0.5863]], "relaxed_in": "r²SCAN", "starting_structure": "a calculated one from the Materials Project"}, "ground_state": {"method": "r²SCAN", "program": "our DFT code", "energy_above_hull_meV_per_atom": 0, "magnetic_order_without_4f_moments": "none"}, "notes_on_the_results": {"notes": ["In 10²¹ V/m², Vzz comes out as +6.43 (asymmetry 0.11) at Sm. That isn't given as a value, since the 4f electrons are frozen as a round shell, which leaves out their own gradient.", "Among the atoms of Ga, Vzz lies along 2 different directions.", "By Löwdin's projections, Ga's p orbital along the axis of Vzz holds 0.81 electrons, and the two across it 0.86 each on average. These counts move charge from anions to cations, so they compare only between sites with like neighbours, and to about 0.03 electron. In our tests an imbalance of under 0.2 electron followed the gradient poorly.", "At Ni, a coarser mesh of k-points may change the gradient by up to a quarter, or by 0.04 × 10²¹ V/m² where it is small."]}, "run_times": {"this_property": ["Our DFT code, r²SCAN single point with electric field gradients (12 atoms, 882 k-points): 25 s on 16 vCPUs (AMD EPYC).", "Our DFT code, r²SCAN single point with electric field gradients (12 atoms, 400 k-points): 41 s on 4 vCPUs (AMD EPYC).", "Our DFT code, r²SCAN single point (12 atoms, 400 k-points): 44 s on 4 vCPUs (AMD EPYC).", "Together these used 12 vCPU-minutes."]}}